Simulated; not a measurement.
{"formula": "Li2MgGeSe4", "space_group": "Pmn2_1", "property": "spin–orbit splittings at the band edges", "method": {"name": "r²SCAN with spin–orbit coupling", "program": "dft", "known_error": "In our tests on 11 semiconductors with no atom heavier than tellurium, r²SCAN's split-off energies were typically 5% under the measured ones (in Carrier and Wei, arXiv:cond-mat/0403409), while its gaps are usually too narrow, and its spin splittings have had only one test against measurement (Sakano et al., arXiv:1205.3005)."}, "notes": ["The bands, and so the gap, were made self-consistent with spin–orbit coupling, with no atom moved.", "Coordinates of k are in the reciprocal axes of the conventional cell.", "The remaining notes are on the crystal's structure and ground state.", "The gap in r²SCAN is typically 20 to 30% too narrow, by our tests."], "structure": {"cell": {"a": 8.07, "b": 7.213, "c": 6.671}, "sites": [["Li", "4b", 0.245, 0.1714, 0], ["Mg", "2a", 0, 0.3525, 0.4944], ["Ge", "2a", 0, 0.6704, 1.0006], ["Se", "2a", 0, 0.3623, 0.8836], ["Se", "2a", 0, 0.6829, 0.3545], ["Se", "4b", 0.2364, 0.8317, 0.8824]], "relaxed_in": "r²SCAN", "starting_structure": "a calculated one from the Alexandria database"}, "values": {"r²SCAN_gap_without_the_coupling_eV": 2.25, "r²SCAN_gap_with_the_coupling_eV": 2.18, "valence_top_at": "Γ", "conduction_bottom_at": "near k = (0, 0, 0.38)", "valence_spin_splitting_meV": 0, "valence_spin_splitting_coefficient_α_eV_Å": 0.13, "conduction_spin_splitting_meV": 0}, "ground_state": {"method": "r²SCAN", "program": "dft", "energy_above_hull_meV_per_atom": 0, "magnetic_order": "none"}, "notes_on_the_results": {"notes": ["Without the coupling, neither edge is a threefold level that lies clear of the other bands, so no split-off energy is given.", "Spins at the valence edge: the band's two branches lie within 1 meV of each other. Near Γ they part by 2αk, with a linear coefficient α of 0.13 eV Å along [1 0 0] and next to nothing across it. The spins keep mostly to one axis, along [0 1 0]. Their component along it makes up 100% of their squared length, with each direction of k weighted by its splitting squared. Rashba's pattern makes up 49% of the spins' squared length, with the same weights.", "Spins at the conduction edge: the band's two branches lie within 1 meV of each other. The edge lies 0.118 Å⁻¹ from the zone-boundary point k = (0, 0, 0.5), where time reversal makes them meet, and 86 meV lower than the band there. That is more than the splitting, so the edge has been moved by something else, and no linear coefficient describes it."]}, "run_times": {"this_property": ["r²SCAN+SOC single point with band energies (16 atoms, 36 k-points, with a search for the band edges over many further k-points): 45 s on 16 vCPUs (AMD EPYC)."]}}